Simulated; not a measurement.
{"formula": "FeAuAl2", "space_group": "P4/mmm", "property": "magnetic ground state among collinear orders", "method": {"name": "r²SCAN", "program": "dft", "known_error": "On metals of V to Ni other than oxides and halides in our tests, it told rightly whether a magnet has a net moment or is an antiferromagnet in 82 of 96, made strong magnets' net moments 14% too large on average, and gave moments to 13 of 22 that have no magnetic order. Its competing phases and elements may have used any of our builds. Put on one zero, their energies agreed within 0.13 meV per atom in nine of ten, but about one magnetic run in fifty ended in another state."}, "notes": ["The moments are spins alone, and a site's is that within a sphere whose radius is about 0.4 of its atom's shortest bond.", "The values with spin–orbit coupling rest on a further run, with no atom moved and the spins started along c. All the others leave it out.", "r²SCAN puts the magnetic metals Cr, Fe and Co too low in energy beside many of their compounds, so one that has been made can seem unstable, most of all where that element is among its competing phases.", "Plain r²SCAN's moments in the antiferromagnetic metals that we tested were about right where the measured ones are large, but 1 to 2 μB too high where those are about 2 μB or less. Plain r²SCAN also gives moments, small or large, to many metals that have no magnetic order."], "caution": "Some of these results are doubtful; see the notes after them.", "values": {"magnetic_order": "antiferromagnetic", "kind_of_order_is_decided_in_this_method": true, "net_moment_μB_per_formula_unit": 0.0, "site_moments_μB": {"Fe": [1.51, -1.51]}, "with_spin_orbit": {"sizes_of_spin_moments_μB": {"Fe": 1.48}}, "without_it_on_the_same_k_points": {"sizes_of_spin_moments_μB": {"Fe": 1.5}}, "list_of_orders": [{"order": "the ground state's order (spins opposed in all of the Fe–Fe pairs at 2.98 Å, none at 4.22 Å and none at 6.11 Å)", "energy_meV_per_magnetic_atom": -138}, {"order": "spins opposed in half of the Fe–Fe pairs at 2.98 Å, all at 4.22 Å and none at 6.11 Å", "energy_meV_per_magnetic_atom": -79}, {"order": "spins opposed in all of the Fe–Fe pairs at 2.98 Å, none at 4.22 Å and all at 6.11 Å", "energy_meV_per_magnetic_atom": -56}, {"order": "spins opposed in half of the Fe–Fe pairs at 2.98 Å, half at 4.22 Å and all at 6.11 Å", "energy_meV_per_magnetic_atom": -44}, {"order": "parallel spins (0.5 μB on Fe)", "energy_meV_per_magnetic_atom": 0}]}, "structure": {"cell": {"a": 3.022, "c": 6.088}, "sites": [["Fe", "1a", 0, 0, 0], ["Au", "1b", 0, 0, 0.5], ["Al", "2h", 0.5, 0.5, 0.2173]], "relaxed_in": "r²SCAN", "starting_structure": "a calculated one from the Alexandria database"}, "ground_state": {"method": "r²SCAN", "program": "dft", "energy_above_hull_meV_per_atom": 76}, "notes_on_the_results": {"notes": ["By their coarse meshes of k-points, the list's energies can be several meV off.", "Spins are opposed in all of the Fe–Fe pairs at 3.02 Å and in none at 4.27 Å. The spins form alternating (110) layers, 2.1 Å apart.", "This is the lowest state found from 14 collinear starts. The list's distances and energies, per Fe, are from rougher runs with fewer k-points, on the structure relaxed from parallel spins. With the two compared states relaxed and with the full k-points, this state lies 160 meV per Fe below parallel spins. The list leaves out further states, from −31 up."]}}